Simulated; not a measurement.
{"formula": "Zr2Ni", "space_group": "I4/mcm", "property": "sound speeds, the Debye temperature, and rough estimates of the thermal conductivity", "method": {"name": "Christoffel's equation for sound, starting from the crystal as relaxed in PBE+D3", "program": "dft", "run_in": "PBE+D3", "by_quantity": ["Debye temperature, longitudinal speed of sound, transverse speed of sound: PBE+D3, from the elastic constants"], "in_general": "The elastic constants, from strained cells in the ground state's own method, give the speeds and the Debye temperature. Cahill's model gives the conductivity of a glass, and Slack's formula a rough one for the crystal, with no scattering calculated and the anharmonicity guessed from Poisson's ratio. In our test on 51 measured crystals, with r²SCAN's elastic constants, Slack's was typically off by a factor of 2.6, either way. The ground state's own program gives the stresses. Our own scripts fit the elastic constants to them, and apply the published formulas."}, "values": {"longitudinal_sound_speed_of_a_polycrystal_in_km/s": 4.62, "shear_sound_speed_of_a_polycrystal_in_km/s": 1.8, "Debye_mean_of_the_sound_speeds_in_km/s": 2.0, "highest_sound_speed_in_any_direction_in_km/s": 4.84, "lowest_sound_speed_in_any_direction_in_km/s": 1.16, "acoustic_impedance_of_a_polycrystal_in_MRayl": 34.8, "Debye_temperature_from_the_elastic_constants_in_K": 229, "least_lattice_thermal_conductivity_at_300_K_by_Cahill's_model_in_W/(m_K)": 0.62, "lattice_thermal_conductivity_at_300_K_by_Slack's_formula_in_W/(m_K)": null}, "structure": {"cell": {"a": 6.43, "c": 5.146}, "sites": [["Zr", "8h", 0.1623, 0.6623, 0], ["Ni", "4a", 0, 0, 0.25]], "relaxed_in": "PBE+D3", "starting_structure": "a measured one from the Crystallography Open Database"}, "notes_on_the_results": {"notes": ["Sound, from the elastic constants by the DFT code's PBE+D3: in a polycrystal 4.62 km/s lengthwise and 1.80 in shear, from a bulk modulus of 128 GPa, a shear modulus of 24.4 GPa and a density of 7.53 g/cm³. Its acoustic impedance is 34.8 MRayl.", "The three waves' speeds in km/s are 4.84, 1.94 and 1.16 along a; 4.81, 1.94 and 1.94 along c. Over all directions they range from 1.16 to 4.84.", "Debye temperature: 229 K, from a mean speed of 2.00 km/s, which is over the single crystal's directions and weights the slowest waves most.", "Cahill's model gives 0.62 W/(m K) at 300 K for the conductivity that its lattice would have as a glass, which is roughly the least that it could have.", "In PBE+D3 it is a metal, whose electrons carry and scatter heat, so Slack's estimate is left out."]}, "run_times": {"this_calculation": ["PBE+D3 relaxation in a fixed cell for the elastic constants, 4 runs (6 atoms, 13×13×13 k-mesh): from 33 s (4 steps) to 59 s (6 steps) on 16 vCPUs, summing to 3.3 min."]}}